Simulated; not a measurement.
{"formula": "CdFeCl14", "space_group": "P1", "property": "magnetic ground state among collinear orders", "method": {"name": "r²SCAN+rVV10", "program": "dft", "known_error": "On insulators without a U in our tests, it told rightly whether a magnet has a net moment or is an antiferromagnet in 124 of 135, missed measured ordered moments by 0.4 μB on average, and gave an order to 9 of 22 that really have none. Its competing phases and elements may have used any of our builds. Put on one zero, their energies agreed within 0.13 meV per atom in nine of ten, but about one magnetic run in fifty ended in another state."}, "notes": ["The moments are spins alone, and a site's is that within a sphere whose radius is about 0.4 of its atom's shortest bond.", "A label such as Cl1 counts that element's sites, in the structure's order.", "DFT overbinds the Cl₃⁻ ion. In our test of the free ion, Cl⁻ and Cl₂ bind by 1.07 eV in CCSD(T), but by 1.50 in r²SCAN and 1.29 in HSE06. So a crystal that holds it can seem more stable than it is, by about that difference for each ion. In our tests on three salts of Br₃⁻ and I₃⁻, which are measured from the solid halogens, r²SCAN and HSE06 differed by under 0.1 eV, against 0.6 to 0.7 for those of F₃⁻.", "Without a U, the gap in r²SCAN+rVV10 of a compound with moments on an open d shell can be several times too narrow."], "caution": "Some of these results are doubtful; see the notes after them.", "values": {"magnetic_order": "antiferromagnetic", "kind_of_order_is_decided_in_this_method": true, "net_moment_μB_per_formula_unit": 0.0, "site_moments_μB": {"Fe": [3.74, -3.74], "Cl1": [0.05, -0.05], "Cl3": [0.13, -0.13], "Cl4": [0.17, -0.17], "Cl5": [0.17, -0.17], "Cl6": [0.15, -0.15], "Cl8": [0.11, -0.11], "Cl10": [0.13, -0.13], "Cl11": [0.15, -0.15], "Cl14": [0.13, -0.13]}, "list_of_orders": [{"order": "the ground state's order (spins opposed in all of the Fe–Fe pairs at 6.92 Å, all at 7.14 Å and all at 10.94 Å)", "energy_meV_per_magnetic_atom": -2.6}, {"order": "spins opposed in all of the Fe–Fe pairs at 6.92 Å, all at 7.14 Å and none at 10.94 Å", "energy_meV_per_magnetic_atom": -2.1}, {"order": "spins opposed in all of the Fe–Fe pairs at 6.92 Å, none at 7.14 Å and all at 10.94 Å", "energy_meV_per_magnetic_atom": -0.5}, {"order": "spins opposed in all of the Fe–Fe pairs at 6.92 Å, none at 7.14 Å and none at 10.94 Å", "energy_meV_per_magnetic_atom": -0.2}, {"order": "parallel spins", "energy_meV_per_magnetic_atom": 0}]}, "structure": {"cell": {"a": 6.924, "b": 7.142, "c": 10.941, "alpha": 72.89, "beta": 75.07, "gamma": 62.04}, "sites": [["Cd", "1a", 0, 0, 0], ["Fe", "1a", 0.2567, 0.7554, 0.7411], ["Cl", "1a", 0.1128, 0.4737, 0.5349], ["Cl", "1a", 0.219, 0.1978, 0.101], ["Cl", "1a", 0.3764, 0.8927, 0.8511], ["Cl", "1a", 0.4328, 0.4043, 0.7737], ["Cl", "1a", 0.2722, 0.9141, 0.5403], ["Cl", "1a", 0.516, 0.5532, 0.3868], ["Cl", "1a", 0.5261, 1.0036, 0.1502], ["Cl", "1a", 0.6364, 0.4556, 0.2132], ["Cl", "1a", 0.7901, 0.3869, 0.9813], ["Cl", "1a", 0.819, 0.9577, 0.3892], ["Cl", "1a", 0.6863, 0.093, 0.5471], ["Cl", "1a", 0.8416, 0.4446, 0.6431], ["Cl", "1a", 0.9938, 0.7389, 0.2002], ["Cl", "1a", 0.9061, 0.855, 0.8374]], "relaxed_in": "r²SCAN+rVV10", "starting_structure": "a calculated one from the Alexandria database"}, "ground_state": {"method": "r²SCAN+rVV10", "program": "dft", "energy_above_hull_meV_per_atom": 96}, "notes_on_the_results": {"notes": ["By their coarse meshes of k-points, the list's energies can be several meV off.", "The crystal's relaxation moved far from the starting structure.", "Spins are opposed in all of the Fe–Fe pairs at 6.92 Å and in all at 7.14 Å. The spins form alternating (111) layers, 5.9 Å apart. With its spins parallel, the net moment is 4.00 μB per formula unit, which counts the spin outside the spheres too.", "This is the lowest state found from 13 collinear starts. The list's distances and energies, per Fe, are from rougher runs with fewer k-points, on the structure relaxed from parallel spins. With the full k-points, and relaxed only where that promised a gain, this state lies 2.6 meV per Fe below parallel spins. Relaxing this order promised next to no gain, so its structure is the one to which the parallel start relaxed. The list leaves out further states, from 0.0 up."]}}